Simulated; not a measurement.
{"material": "amorphous C₄₉N₂₈Si₂₃ at 2.348 g/cm³", "nominal_atomic_percent": {"C": 49.0, "N": 28.0, "Si": 23.0}, "how_its_cells_were_made": "Learned potentials (NEPs) cooled 6 melts of about 100 atoms (starting temperature 3800 to 4900 K) at 8.9 to 170 K/ps, at the stated density. Of several coolings of each, the amorphous one of lowest energy was annealed by the learned potential PET-MAD. The amorphous ones were 5 from NEP89. VASP, in r²SCAN+rVV10 without spin, then relaxed each glass's atoms at 0 K. Springs hindered gas molecules from forming while it was hot. The density is an input. So fast a quench leaves far more dangling bonds than a real film has, and the composition may really crystallise or unmix.", "caution": "Some of these results are doubtful; see the notes after them.", "remarks": ["Some of these results are doubtful; see the notes after them."], "cell": "Number 3 of 5. One cell's values scatter about the glass's.", "atoms_in_the_cell": {"C": 49, "N": 28, "Si": 23}, "structure": {"method": "A learned potential's quench, last relaxed in r²SCAN+rVV10 by our DFT code.", "cubic_cell_side_angstrom": 10.478, "positions_angstrom": {"C": [[7.69, 6.06, 3.52], [5.03, 3.94, 3.67], [9.32, 5.93, 0.41], [7.34, 7.01, 1.42], [4.36, 0.91, 4.56], [0.47, 2.34, 3.04], [9.69, 4.11, 4.13], [10.4, 2.39, 7.79], [2.83, 4.47, 0.95], [10.14, 3.21, 6.67], [9.1, 9.47, 8.02], [4.28, 6.59, 1.57], [7.87, 5.67, 4.86], [7.21, 6.33, 5.9], [0.1, 3.03, 4.32], [0.17, 4.48, 1.9], [8.9, 4.66, 5.14], [0.46, 2.67, 5.59], [5.37, 6.23, 2.49], [9.21, 4.27, 6.45], [2.24, 3.22, 1.47], [1.04, 3.33, 2.08], [0.27, 5.34, 8.78], [3.58, 2.23, 4.81], [8.62, 5.1, 7.45], [10.34, 8.4, 4.63], [9.73, 4.8, 2.9], [3.76, 5.19, 1.64], [9.3, 5.37, 8.61], [4.78, 4.97, 2.71], [8.78, 5.77, 2.7], [3.46, 7.75, 1.5], [3.9, 3.51, 4.55], [7.4, 6.66, 9.52], [6.69, 6.72, 2.69], [6.73, 6.48, 8.3], [7.48, 5.93, 7.21], [8.59, 6.36, 1.47], [0.79, 4.82, 9.98], [6.09, 3.37, 4.25], [10.43, 5.03, 0.62], [0.98, 6.53, 8.44], [0.35, 1.37, 8.37], [2.36, 7.8, 0.64], [10.02, 8.52, 7.78], [6.82, 7.39, 0.16], [2.27, 4.81, 10.07], [0.36, 7.58, 7.86], [8.69, 6.07, 9.65]], "N": [[1.01, 8.38, 4.19], [6.53, 7.6, 5.63], [5.31, 9.4, 8.99], [2.66, 0.82, 6.88], [3.87, 7.04, 8.87], [1.94, 0.42, 0.88], [7.09, 2.92, 10.19], [7.37, 10.47, 9.85], [5.68, 0.62, 6.87], [10.44, 9.55, 0.21], [2.47, 9.62, 9.0], [2.69, 3.76, 7.03], [4.49, 5.95, 6.45], [4.38, 0.29, 3.22], [3.94, 8.05, 4.19], [9.21, 8.46, 5.04], [7.89, 9.58, 7.29], [2.85, 2.08, 9.33], [4.75, 4.21, 8.97], [4.03, 8.83, 6.69], [4.69, 1.91, 0.71], [6.76, 2.64, 4.96], [9.38, 1.28, 0.3], [7.08, 1.19, 2.07], [5.42, 9.6, 1.43], [7.2, 10.28, 4.58], [2.14, 5.91, 5.01], [0.13, 1.12, 2.84]], "Si": [[7.96, 10.36, 2.94], [2.35, 7.37, 4.4], [4.06, 0.04, 6.25], [6.14, 9.08, 10.46], [6.17, 1.03, 5.24], [0.2, 0.56, 1.19], [7.68, 8.95, 5.63], [3.25, 4.9, 5.76], [5.4, 0.81, 1.89], [2.25, 2.29, 6.09], [6.52, 10.27, 8.16], [4.99, 5.9, 8.17], [2.94, 1.78, 0.58], [9.24, 10.31, 9.7], [5.49, 3.11, 10.12], [4.26, 9.06, 2.68], [4.78, 7.57, 5.72], [1.69, 9.35, 0.06], [3.07, 3.69, 8.72], [2.1, 0.76, 8.47], [2.42, 6.62, 9.67], [7.71, 1.57, 0.46], [3.86, 8.7, 8.42]]}}, "density": {"method": "It's an input.", "g_per_cm3": 2.35}, "pressure": {"method": "The static pressure at that density, in r²SCAN+rVV10 by our DFT code.", "known_error": "It was within 1.5 GPa of VASP's in 19 films. It depends on the quench, and isn't a prediction of a deposited film's stress.", "gpa": -1.9}, "thermal_conductivity": {"method": "Calculated by the harmonic theory of Allen and Feldman, in r²SCAN+rVV10 without spin, by our plane-wave PAW DFT code. That relaxed the cell's atoms again at its volume, to 0.003 eV/Å, and found its force constants by perturbation theory, at 500 eV and the k-point (¼, ¼, ¼). They were interpolated to 4×4×4 wavevectors. The long-ranged forces of the Born charges are left out in this cell, where the filled and empty levels at that k-point, which may be a defect's, lie within 0.5 eV, and the levels there are smeared by 0.05 eV. A mode's diffusivity sums its couplings to the others by the heat flux, and we gave that sum's delta function a Gaussian's standard deviation of 2.1 meV, which is four spacings of the lower half of the modes. The modes have Bose–Einstein statistics, and the structure is frozen at every temperature. Anharmonicity, the long free paths of sound waves, any electrons' heat and a film's interfaces are left out.", "known_error": "It failed its check, and can read far too low. For 17 films of silicon nitride, silicon and carbon at room temperature, it gave a median 0.7 of the measured value, and 0.4 to 1.0 for eight in ten. It told them apart no better than one constant does. Hydrogenated silicon came out at a third of the measured value, and a bulk diamond-like carbon at under a tenth. Three carbon films read 0.8 to 1.5 at room temperature, and 0.4 to 0.9 at 100 K.", "at_300_k_w_per_m_k": 1.16, "along_x_y_and_z_at_300_k_w_per_m_k": [1.11, 0.958, 1.41], "by_temperature_w_per_m_k": {"100 K": 0.4, "150 K": 0.651, "200 K": 0.861, "250 K": 1.03, "300 K": 1.16, "400 K": 1.34, "500 K": 1.45, "600 K": 1.53}}, "notes_on_the_results": {"caution": ["Some or all of this glass's cells have partly unmixed, into domains about as wide as a cell. So the values can depend on the cell's size, and needn't be a uniform glass's."], "remarks": ["1 of the 6 melts ended with crystallites or stacked layers, and is left out."]}, "run_times": ["r²SCAN+rVV10 relaxation, perturbation theory and Allen–Feldman sums in our DFT code (100 atoms): 483 s on 16 vCPUs (AMD EPYC)."]}